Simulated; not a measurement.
{"formula": "Ga2GeBi", "space_group": "I-42d", "property": "optical response and colour of a metal", "method": {"name": "r²SCAN+rVV10", "program": "dft", "known_error": "In our tests on 21 metals, its reflectance near 633 nm missed the measured one by 4 percentage points in the median, but by 19 to 28 in copper, TiN and AuAl₂, and in an earlier test by 38 in VN."}, "notes": ["The spectrum is that of independent particles, without local fields or spin–orbit coupling. The free electrons' damping isn't calculated, but taken as 0.1 eV. The transitions between bands are smeared by 0.1 eV, and their lifetimes, which would smooth peaks and dips, are left out.", "A reflectance is a flat surface's at normal incidence, and the colour is that of its mirror reflection in daylight. They and ε are means over polarisations. The film is free-standing and has that mean ε, and the sunlight is AM1.5G. The sphere is far smaller than the wavelength, and a value for a range is a mean over photon energy. The dip is the lowest clear local minimum from 390 to 750 nm, and its place is only rough.", "The lowest plasmon is taken as the first energy at which ε₁ rises through zero with an ε₂ under 2, or under 5 if that zero is sharp. The strongest peak of energy loss can lie far higher. Over 8 eV ε₁ often grazes zero, so the plasmon can be many eV wide, and another zero could have counted. Its energy hasn't been tested against measurement."], "values": {"unscreened_plasma_energy_of_free_electrons_eV": 4.99, "polarisation_of_plasmon_and_onset": "none, as they are those of the mean ε", "lowest_plasmon_eV": 13.92, "interband_onset_eV": null, "reflectance_percent": {"450 nm": 33, "550 nm": 31, "633 nm": 36, "650 nm": 37}, "permittivity_at_633_nm": {"ε1": 2.8, "ε2": 9.1}, "dip_in_reflectance": {"wavelength_nm": 520, "reflectance_percent": 31}, "interband_ε2": {"0.5 eV": 7.4, "0.75 eV": 3.6, "1 eV": 3.4, "1.25 eV": 5.9, "1.5 eV": 8.2, "2 eV": 8.5, "3 eV": 8.9, "5 eV": 8.6}, "colour_CIELAB": {"L*": 63, "a*": 4, "b*": -1, "C*": 4}, "sunlight_absorbed_by_an_opaque_piece_percent": 53, "daylight_through_a_10_nm_film_percent": 47, "width_of_hyperbolic_range_eV": 0.0, "absorption_of_a_small_sphere_in_water_um2_per_um3": {"400 to 700 nm": 13, "700 to 1350 nm": 12}, "mean_interband_ε2_from_800_to_2500_nm": 5.2}, "structure": {"cell": {"a": 5.992, "c": 11.919}, "sites": [["Ga", "8d", 0.2074, 0.25, 0.125], ["Ge", "4a", 0, 0, 0], ["Bi", "4b", 0, 0, 0.5]], "relaxed_in": "r²SCAN+rVV10", "starting_structure": "a calculated one from the Alexandria database"}, "ground_state": {"method": "r²SCAN+rVV10", "program": "dft", "energy_above_hull_meV_per_atom": 72, "magnetic_order": "none"}, "notes_on_the_results": {"notes": ["The mean ε₁ first rises through zero at 1.33 eV, but with an ε₂ of 7.3 that is too damped to count as a plasmon. The lowest zero that is sharp, or has little loss, is the plasmon at 13.92 eV.", "Up to 8 eV, the mean ε₂ of the transitions between bands has local peaks of 11 at 1.7 eV and 30 at 3.7 eV. It is already over 1 at 0.3 eV, the lowest energy that is looked at, so no onset is given. A clear window, in which it stays under 1 just above the plasmon, is looked for only where the plasmon lies under 5 eV.", "Between 0.5 and 5 eV, a small sphere of it in water absorbs with its most prominent peak at 1.21 eV, where its cross-section for each volume is 18 μm² per μm³ and ε is −4.0 + 7.0i for the polarisation that absorbs most. By 5 eV that cross-section has risen further, to 61. The sphere's plasmon needs ε₁ near −3.5 and a small ε₂.", "The remaining notes are on the crystal's structure and ground state.", "Spin–orbit coupling takes the ground state's density of states at the Fermi level from 0.52 to 0.41 per eV per atom."]}, "run_times": {"this_property": ["r²SCAN+rVV10 single point with independent-particle optics (8 atoms, 288 k-points, 144-point k-mesh for the optics, 115 bands, k·p interpolation between the k-points): 77 s on 4 vCPUs (AMD EPYC)."]}}